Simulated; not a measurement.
{"formula": "Ag2PbTiF8", "space_group": "P2/m", "property": "band gap", "method": {"name": "HSE06, without phonons or spin–orbit coupling, but for the values that name the coupling", "program": "dft", "known_error": "In our tests on nine compounds of Cu with an early transition metal, HSE06 was usually too wide, by 0.3 eV on average, and in two such oxides of Ag it was within 0.25."}, "notes": ["The change that spin–orbit coupling makes to the gap is from HSE06 made self-consistent with it.", "In our tests on five halides of Tl or Pb, HSE06's gap with the coupling was 0.4 to 1.0 eV narrower than the measured one.", "Coordinates of k are in the reciprocal axes of the conventional cell."], "values": {"band_gap_eV": 3.52, "gap_type": "indirect", "valence_top_at": "zone-boundary point k = (0.5, 0, 0)", "conduction_bottom_at": "zone-boundary point k = (0.5, 0.5, −0.5)", "least_direct_gap_eV": 3.61, "least_direct_gap_at": "zone-boundary point k = (0.5, 0.5, −0.5)", "band_gap_with_spin_orbit_eV": 3.45, "least_direct_gap_with_spin_orbit_eV": 3.52}, "structure": {"cell": {"a": 4.399, "b": 7.411, "c": 5.56, "beta": 96.06}, "sites": [["Ag", "2i", 0, 0.254, 0], ["Pb", "1g", 0.5, 0, 0.5], ["Ti", "1h", 0.5, 0.5, 0.5], ["F", "2m", 0.0014, 0, 0.2576], ["F", "2n", 0.1403, 0.5, 0.292], ["F", "4o", 0.376, 0.3108, 0.6964]], "relaxed_in": "r²SCAN", "starting_structure": "a calculated one from the Alexandria database"}, "ground_state": {"method": "r²SCAN", "program": "dft", "energy_above_hull_meV_per_atom": 53, "band_gap_eV": 1.99, "band_gap_with_spin_orbit_eV": 1.93, "magnetic_order": "none"}, "run_times": {"this_property": ["HSE06 single point with band energies, 2 runs (12 atoms): 10 s (24 k-points, bands at 2 k-points) and 24 s (48 k-points, bands at 6 k-points) on 16 vCPUs (Intel Xeon).", "HSE06+SOC single point with band energies (12 atoms, 24 k-points, bands at 2 k-points): 77 s on 16 vCPUs (Intel Xeon).", "Together these used 30 vCPU-minutes."]}}